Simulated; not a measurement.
{"formula": "CuSnF6", "space_group": "C2/c", "property": "electric field gradients and quadrupole couplings", "method": {"name": "r²SCAN+U (U = 3 eV on Cu)", "program": "dft", "known_error": "In our tests on 74 crystals, none a known magnet or with a U, 83 quadrupole couplings lay typically 10% from the measured ones, but small ones can be far off, and in four salts with nearly degenerate d orbitals Fe's Mössbauer splittings were mostly 1.6 to 3 times too large."}, "notes": ["The gradients are for atoms at rest. Vzz is the tensor's principal value of largest size. A coupling is the size of eQVzz/h, for the isotope's tabulated quadrupole moment Q (Stone, IAEA, INDC(NDS)-0833, 2021). A site's number counts its element's sites in the structure's order.", "Spin–orbit coupling is left out, which can move the gradients at and beside Sn. In our tests it moved some heavy elements' by next to nothing, and Bi's in Bi₂Se₃ by over half.", "The gradients are those of the magnetic state, whose order, uneven filling of the orbitals or slight distortion can give a site a gradient or an asymmetry that the structure's symmetry forbids. Where it makes a site's atoms differ, the largest is given. An NQR line leaves out the hyperfine field of that order, which would split it.", "The remaining notes are on the crystal's structure and ground state.", "In our tests on five chlorides and bromides, the gap in r²SCAN with a U was up to 1.5 eV too narrow. We have tested no fluoride, whose gap may be several eV too narrow.", "r²SCAN+U can choose the wrong magnetic order, or give one to a crystal that really has none.", "With a U, an order of the d orbitals can distort a crystal far more than it really does."], "caution": "The crystal's structure or ground state is in some doubt; see the notes after the results.", "values": {"sites": {"Cu": {"Vzz_1e21_V_per_m2": 30.7, "asymmetry": 0.12, "Vzz_axis": "towards a neighbouring F", "isotope": "63Cu", "quadrupole_coupling_size_MHz": 163, "highest_NQR_line_MHz": 81.7}, "Sn": {"Vzz_1e21_V_per_m2": 7.41, "asymmetry": 0.36}, "F1": {"Vzz_1e21_V_per_m2": 13.9, "asymmetry": 0.19}, "F2": {"Vzz_1e21_V_per_m2": 14.1, "asymmetry": 0.32}, "F3": {"Vzz_1e21_V_per_m2": 14.2, "asymmetry": 0.21}}}, "structure": {"cell": {"a": 4.976, "b": 8.679, "c": 9.46, "beta": 92.88}, "sites": [["Cu", "4e", 0, 0.339, 0.25], ["Sn", "4a", 0, 0, 0], ["F", "8f", 0.1496, 0.1644, 0.1223], ["F", "8f", 0.1882, 0.1573, 0.6254], ["F", "8f", 0.188, 0.4895, 0.119]], "relaxed_in": "r²SCAN+U (U = 3 eV on Cu)", "starting_structure": "a calculated one from the Alexandria database"}, "ground_state": {"method": "r²SCAN+U", "program": "dft", "energy_above_hull_meV_per_atom": 7, "magnetic_order": "antiferromagnetic"}, "notes_on_the_results": {"notes": ["By Löwdin's projections, Cu's d orbitals hold 9.11 electrons, and dxy + dx²−y² − (dxz + dyz)/2 − dz² is +0.83, with z along the axis of Vzz. These counts move charge from anions to cations, so they compare only between sites with like neighbours, and to about 0.03 electron. A positive imbalance makes Vzz more positive, but uneven p orbitals, which aren't counted, often outweigh it.", "The remaining notes are on the crystal's structure and ground state.", "The crystal's relaxation began in space group P-31c with 16 atoms in the primitive cell, and didn't keep that symmetry.", "The crystal lies 7 meV per atom above another structure of this formula, one from the Materials Project in space group P-1.", "The electrons with a U may settle in several states, and this is the lowest that a search found in this cell."]}, "run_times": {"this_property": ["r²SCAN+U single point with electric field gradients (16 atoms, 180 k-points, spin-polarised): 32 s on 16 vCPUs (AMD EPYC).", "r²SCAN+U single point (16 atoms, 180 k-points, spin-polarised): 45 s on 16 vCPUs (AMD EPYC).", "Together these used 21 vCPU-minutes."]}}